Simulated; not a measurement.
{"formula": "Pt3CuAl", "space_group": "Cmcm", "property": "electric field gradients and quadrupole couplings", "method": {"name": "r²SCAN", "program": "dft", "known_error": "These runs use's own PAW data, which differ from the ground state's."}, "notes": ["The gradients are for atoms at rest. Vzz is the tensor's principal value of largest size. A coupling is the size of eQVzz/h, for the isotope's tabulated quadrupole moment Q (Stone, IAEA, INDC(NDS)-0833, 2021). A site's number counts its element's sites in the structure's order.", "Spin–orbit coupling is left out, which can move the gradients at and beside Pt. In our tests it moved some heavy elements' by next to nothing, and Bi's in Bi₂Se₃ by over half."], "caution": "Some of these results are doubtful; see the notes after them.", "structure": {"cell": {"a": 3.969, "b": 17.893, "c": 3.961}, "sites": [["Pt", "4c", 0, 0.0573, 0.25], ["Pt", "4c", 0, 0.2498, 0.25], ["Pt", "4c", 0, 0.4414, 0.25], ["Cu", "4c", 0, 0.8478, 0.25], ["Al", "4c", 0, 0.6525, 0.25]], "relaxed_in": "r²SCAN", "starting_structure": "a calculated one from the Alexandria database"}, "values": {"sites": {"Pt1": {"Vzz_1e21_V_per_m2": 6.14, "asymmetry": 0.99}, "Pt2": {"Vzz_1e21_V_per_m2": 18.8, "asymmetry": 0.01, "Vzz_axis": "along b"}, "Pt3": {"Vzz_1e21_V_per_m2": 7.31, "asymmetry": 0.87, "Vzz_axis": "along b"}, "Cu": {"Vzz_1e21_V_per_m2": -2.09, "asymmetry": 0.07, "isotope": "63Cu", "quadrupole_coupling_size_MHz": 11.1, "highest_NQR_line_MHz": 5.56}, "Al": {"Vzz_1e21_V_per_m2": -0.82, "asymmetry": 0.05, "isotope": "27Al", "quadrupole_coupling_size_MHz": 2.92, "highest_NQR_line_MHz": 0.876}}}, "ground_state": {"method": "r²SCAN", "program": "dft", "energy_above_hull_meV_per_atom": 12, "magnetic_order": "none"}, "notes_on_the_results": {"notes": ["By Löwdin's projections in the DFT code, Pt1's d orbitals hold 9.07 electrons, and dxy + dx²−y² − (dxz + dyz)/2 − dz² is −0.06, with z along the axis of Vzz; Pt2's d orbitals hold 9.11 electrons, and dxy + dx²−y² − (dxz + dyz)/2 − dz² is −0.05, with z along the axis of Vzz; Pt3's d orbitals hold 9.08 electrons, and dxy + dx²−y² − (dxz + dyz)/2 − dz² is −0.05, with z along the axis of Vzz. These counts move charge from anions to cations, so they compare only between sites with like neighbours, and to about 0.03 electron. A positive imbalance makes Vzz more positive, but uneven p orbitals, which aren't counted, often outweigh it.", "The gradient at Pt1, Pt2 and Pt3 is what is left of large parts that cancel.", "At Cu and Al, a coarser mesh of k-points may change the gradient by up to a quarter, or by 0.04 × 10²¹ V/m² where it is small.", "We haven't compared a gradient at Pt1, Pt2 and Pt3 with measurement, so the known error doesn't cover it.", "Where the asymmetry is near 1, Vzz's sign and axis say little."]}, "run_times": {"this_property": ["r²SCAN single point with electric field gradients (10 atoms, 2,700 k-points): 2.2 min on 4 vCPUs (Intel Xeon).", "r²SCAN single point with electric field gradients on a coarser k-mesh as a check (10 atoms, 1,404 k-points): 77 s on 4 vCPUs (Intel Xeon).", "r²SCAN single point (10 atoms, 630 k-points): 45 s on 4 vCPUs (AMD EPYC).", "Together these used 17 vCPU-minutes."]}}